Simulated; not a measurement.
{"formula": "MnTeCl6", "space_group": "C2/m", "property": "effective masses", "method": {"name": "r²SCAN+U+rVV10 without spin–orbit coupling or phonons, as the bare bands' conductivity masses, averaged over each edge's carriers at 300 K", "program": "The DFT code and BoltzTraP2 26.3.1", "known_error": "We have no test on magnets, whose masses depend strongly on the functional and the U."}, "notes": ["A carrier's mass is the harmonic mean over directions.", "The distance to the next band is the least at one k-point, among the states within 0.1 eV of the edge.", "Spin–orbit coupling on its heavy atoms can change the masses markedly.", "The moments are held in their order, which a real crystal may have lost at 300 K. Another order, even of nearly the same energy, can halve or double a heavy mass.", "These masses can depend strongly on the U, and with the same U two codes differed by a quarter in one of our tests. Real carriers in such a crystal may hop as small polarons, which are left out.", "The remaining notes are on the crystal's structure and ground state.", "In our tests on five chlorides and bromides, the gap in r²SCAN with a U was up to 1.5 eV too narrow.", "With spin–orbit coupling a gap in r²SCAN+U+rVV10 is usually too narrow, so it needn't be nearer the real one than the gap without.", "r²SCAN+U+rVV10 can choose the wrong magnetic order, or give one to a crystal that really has none."], "values": {"electron_mass_mₑ": 1.1, "electron_masses_by_direction_mₑ": {"at 3° from [10−1]": 0.38, "at 5° from [101]": 5.7, "along b": 15}, "electron_density_of_states_mass_mₑ": 3.4, "effective_density_of_conduction_states_at_300_K_per_cm3": 1.6e+20, "distance_to_the_next_conduction_band_of_its_spin_eV": 0.08, "hole_mass_mₑ": 2.7, "hole_masses_by_direction_mₑ": {"at 13° from [10−1]": 1.2, "along b": 6.7, "at 16° from [101]": 7.6}, "hole_density_of_states_mass_mₑ": 7.8, "effective_density_of_valence_states_at_300_K_per_cm3": 5.4e+20, "distance_to_the_next_valence_band_of_its_spin_eV": 0.0}, "structure": {"cell": {"a": 6.245, "b": 10.799, "c": 6.527, "beta": 85.46}, "sites": [["Mn", "2a", 0, 0, 0], ["Te", "2c", 0, 0, 0.5], ["Cl", "4i", 0.3173, 0, 0.2258], ["Cl", "8j", 0.1583, 0.1582, 0.7389]], "relaxed_in": "r²SCAN+U+rVV10 (U = 1.7 eV on Mn)", "starting_structure": "a calculated one from the Alexandria database"}, "ground_state": {"method": "r²SCAN+U+rVV10", "program": "dft", "energy_above_hull_meV_per_atom": 87, "magnetic_order": "antiferromagnetic"}, "notes_on_the_results": {"notes": ["The magnetic cell is twice as large as the crystal's primitive cell. That folds the bands, so the next band can be the same one, brought from another wavevector."]}, "run_times": {"this_property": ["r²SCAN+U+rVV10 single point with band energies, 6 runs (16 atoms, 96 k-points, spin-polarised): from 14 s (bands at 1 k-point) to 2.0 min (bands at 320 k-points) on 16 vCPUs (Intel Xeon), summing to 6.0 min.", "BoltzTraP2, band interpolation and Boltzmann transport (16 atoms, 16 bands, 548 irreducible k-points): 10 s on 4 vCPUs (AMD EPYC).", "Together these used 96 vCPU-minutes."]}}